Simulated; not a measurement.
{"formula": "MnNpTiO6", "space_group": "P-31c", "property": "relaxed structure and formation energy", "method": {"name": "r²SCAN+U (U = 1.7 eV on Mn and 1.4 eV on Ti)", "program": "dft", "known_error": "On oxides and halides with a U in our tests, it missed measured formation enthalpies by 0.03 eV per atom and volumes by 1% on average."}, "notes": ["A learned potential took the relaxation's first steps, and DFT finished it. No distortion of lower symmetry was looked for, except any that an order of spins or orbitals brings, so the crystal may be unstable against one.", "The values with spin–orbit coupling rest on a further run, with no atom moved and the spins started along c. All the others leave it out. With Pa to Cm we haven't tested the coupling's effect on the formation energy against measurement, and it can differ much between functionals and between programs.", "The hull is built from a list of measured and predicted phases of these elements, in the same method. Most of those were relaxed by a learned potential and then loosely by DFT, which in a few left the potential's cell as it was.", "The energies of the metals with a U, and of O₂, F₂ and Cl₂, each have a shift that is fitted to measured formation enthalpies.", "The formation energy is relative to Mn's fitted energy, α-Np, Ti's fitted energy and O₂'s fitted energy.", "Our list of phases has no other structure of this formula, so none was compared.", "A partly filled 5f shell has several states in r²SCAN, and a calculation can end in one that is up to 0.1 eV per atom above the lowest, with another gap and another ranking of the magnetic orders.", "The moments on neptunium are the spins alone, without the orbital moment, which opposes the spin and is usually as large or larger. The real moments on neptunium, and their order, may be quite different, or they may vanish.", "Neptunium has no stable isotope, so this crystal is radioactive.", "r²SCAN+U can choose the wrong magnetic order, or give one to a crystal that really has none."], "structure": {"cell": {"a": 5.326, "c": 9.014}, "sites": [["Mn", "2b", 0, 0, 0], ["Np", "2c", "1/3", "2/3", 0.25], ["Ti", "2d", "2/3", "1/3", 0.25], ["O", "12i", 0.0131, 0.3581, 0.6348]], "relaxed_in": "r²SCAN+U (U = 1.7 eV on Mn and 1.4 eV on Ti)", "before_relaxation": {"source": "a calculated one from the Alexandria database", "space_group": "P-31c", "cell": {"a": 5.361, "c": 9.191}, "sites": [["Mn", "2b", 0, 0, 0], ["Np", "2c", "1/3", "2/3", 0.25], ["Ti", "2d", "2/3", "1/3", 0.25], ["O", "12i", 0.0124, 0.3591, 0.6358]]}}, "values": {"formation_energy_eV_per_atom": -2.908, "energy_above_hull_meV_per_atom": 84, "band_gap_eV": 1.59, "gap_is_direct": false, "least_direct_gap_eV": 1.79, "density_g_per_cm3": 6.54, "volume_Å3_per_atom": 12.3, "magnetic_order": "ferromagnetic", "kind_of_order_is_decided_in_this_method": true, "net_moment_μB_per_formula_unit": 6.0, "formation_energy_with_spin_orbit_eV_per_atom": -2.94, "band_gap_with_spin_orbit_eV": 1.55, "dimensions_of_bonding": 3, "is_polar": false, "nearest_neighbours_Å": {"Ti–O": 1.97, "Np–O": 2.06, "Mn–O": 2.23}, "neighbours": {"Mn": "6 O at 2.23 Å [MnO₆ octahedron, angles 87 to 93°]", "Np": "6 O at 2.06 Å [NpO₆ octahedron, angles 78 to 97°]", "Ti": "6 O at 1.97 Å [TiO₆ octahedron, angles 83 to 95°]", "O": "1 Ti at 1.97 Å, 1 Np at 2.06 Å and 1 Mn at 2.23 Å"}, "shortest_distances_of_other_pairs_Å": {"Np–Ti": 3.08, "Mn–Np": 3.81, "Mn–Ti": 3.81}, "lowest_mixture_of_other_formulas": [{"formula": "Np2O5", "space_group": "C2/c", "share_of_atoms": 0.389, "formation_energy_eV_per_atom": -3.421, "structure_is_from": "the Materials Project"}, {"formula": "TiO2", "space_group": "I4_1/amd", "share_of_atoms": 0.333, "formation_energy_eV_per_atom": -3.301, "structure_is_from": "the Materials Project"}, {"formula": "Mn2O3", "space_group": "Pbca", "share_of_atoms": 0.278, "formation_energy_eV_per_atom": -2.018, "structure_is_from": "the Materials Project"}], "energy_above_that_mixture_meV_per_atom": 84}, "notes_on_the_results": {"notes": ["Through its 6 O, Mn shares corners with 6 Np and 6 Ti. Through its 6 O, Np shares edges with 3 Ti, and corners with 6 Mn. Through its 6 O, Ti shares edges with 3 Np, and corners with 6 Mn.", "The TiO₂ in the mixture lies 8 meV per atom below its usual form, which is in space group P4_2/mnm (COD 9001681).", "Occupations of the d shells' natural orbitals, out of 1 for each spin, with U = 1.7 eV on Mn and 1.4 eV on Ti: Mn, majority 1.00, 0.99 × 2, 0.97 × 2 and minority 0.08 × 2, 0.02 × 3; Ti, majority 0.30 × 2, 0.18 × 2, 0.16 and minority 0.29 × 2, 0.16 × 2, 0.15.", "The band gap is indirect, from a point near k = (0.61, −0.28, 0.14) to Γ. Both edges of the gap belong to the majority spin. The least direct gap within one spin lies at a point near k = (0.5, −0.17, 0.13). r²SCAN puts the filled 5f levels of neptunium too high and the empty ones too low, so the real gap may be much wider than r²SCAN's, as it was by 1.5 to 2 eV in our tests of three dioxides. Here k is in the reciprocal axes of the conventional cell."]}, "run_times": {"relaxation_and_ground_state": ["The learned potential PET-OMat, first guess at the structure, which DFT may not use (18 atoms): 6 s on 4 vCPUs (Intel Xeon).", "r²SCAN+U single point, 6 runs (18 atoms, spin-polarised): from 21 s (48 k-points, light settings) to 53 s (48 k-points) on 4 vCPUs (Intel Xeon), summing to 3.9 min.", "r²SCAN+U single point, 17 runs (spin-polarised): from 21 s (18 atoms, 48 k-points) to 12 min (72 atoms, 48 k-points) on 16 vCPUs, summing to 30 min.", "r²SCAN+U relaxation, 3 runs (spin-polarised): from 41 s (18 atoms, 48 k-points, 5 steps) to 6.0 min (36 atoms, 48 k-points, 7 steps) on 16 vCPUs (Intel Xeon), summing to 8.3 min.", "r²SCAN+U single point with band energies, 3 runs (18 atoms, 192 k-points, spin-polarised): from 38 s (bands at 21 k-points) to 48 s (bands at 52 k-points) on 16 vCPUs (Intel Xeon), summing to 2.1 min.", "r²SCAN+U single point with band energies (18 atoms, 48 k-points, bands at 17 k-points, spin-polarised): 31 s on 4 vCPUs (Intel Xeon).", "r²SCAN+U+SOC single point with band energies (18 atoms, 48 k-points, bands at 17 k-points): 3.6 min on 16 vCPUs (Intel Xeon).", "Together these used 12 vCPU-hours."]}}